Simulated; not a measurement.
{"formula": "TlDySe2", "space_group": "R-3m", "property": "doping limits", "method": {"name": "r²SCAN+rVV10 supercells of the charged native defects, at one k-point, corrected for their size, and set against HSE06's band edges", "program": "VASP 6.6.1, with our DFT code for the band edges and the permittivity, and pydefect 0.10.1 for the correction", "known_error": "Where two crystals' limits differed by 0.75 eV or more, the one with the lower value had reached the higher measured carrier density in 26 of 26 p-type pairs, mostly against three oxides, and 36 of 47 n-type ones, and in wide gaps the limits can be too hopeful by 0.7 eV or more."}, "notes": ["The limits are from vacancies of Tl, Dy and Se; interstitial Tl, Dy and Se; the antisites Se on Dy, Se on Tl, Dy on Se, Dy on Tl, Tl on Se and Tl on Dy. Net charges are in brackets, with any spin. With its electrons paired, each is taken at its usual charges, or, if it has none, at growing charges of both signs, up to one that is too great for it, and beyond 4 only as far as its ions' full charges lead. Unpaired electrons are tried where one of those states has a level for them. A listed state needn't be the defect's stable one anywhere in the gap, and at a high charge may include carriers that the host traps beside it. The supercell has 48 atoms, and its images lie 11.5 Å apart. There, at one mean-value k-point, away from Γ, VASP relaxed 75 defect structures with PBEsol, and then, with r²SCAN+rVV10, each defect's best at each charge that it held. A relaxation stops, often at its first step in the second functional, once it is predicted to gain under 4 meV more in the first or 8 meV in the second, and that gain is counted. One that runs out of steps may have up to 50 meV left. The size correction (after Kumagai and Oba) uses a static permittivity of 19 to 25 by axis.", "A limit is the Fermi level at which the first of these native defects costs nothing, and says nothing of whether a dopant dissolves or is shallow.", "The remaining notes are on the crystal's structure and ground state.", "Dy is calculated as trivalent, with its 4f electrons held in the core, so their moment and levels are left out. Its PAW file is pslibrary's, regenerated with an added f projector that was set by agreement with VASP.", "The gap in r²SCAN+rVV10 is typically 20 to 30% too narrow, by our tests.", "The ground state's values with spin–orbit coupling are our DFT code's without it, plus the changes that VASP finds in r²SCAN, since our DFT code can't add it with our PAW files that hold 4f electrons in the core."], "structure": {"cell": {"a": 4.127, "c": 23.085}, "sites": [["Tl", "3a", 0, 0, 0], ["Dy", "3b", 0, 0, 0.5], ["Se", "6c", 0, 0, 0.2353]], "relaxed_in": "r²SCAN+rVV10", "starting_structure": "a calculated one from the Materials Project"}, "values": {"host_band_gap_eV": 1.7, "p_type_limit_above_valence_band_eV": -1.09, "n_type_limit_below_conduction_band_eV": 0.64, "growth_for_these_limits": "the best for each doping"}, "ground_state": {"method": "r²SCAN+rVV10", "program": "our DFT code", "energy_above_hull_meV_per_atom": 0, "magnetic_order_without_4f_moments": "none"}, "notes_on_the_results": {"notes": ["Aligned by the mean electrostatic potential, HSE06's valence-band top lies 0.10 eV below r²SCAN+rVV10's, and its conduction-band bottom 0.16 eV above r²SCAN+rVV10's, whose gap is 1.44 eV with the supercell's settings. These values leave out spin–orbit coupling, which narrows the ground state's gap by 0.09 eV. The 4f electrons of Dy are held in the core, so any band edge, level or trapping that they would bring is left out. The chemical potentials are bounded by the crystal's competing phases, calculated in our DFT code with r²SCAN+rVV10 at 0 K. Any lower form of its own formula is ignored.", "p-type limit: −1.09 eV, counted from the valence-band top into the gap, and so inside the band. Only with the Fermi level there would Dy on Tl (2+) cost nothing. This is in the growth that favours p-type doping most, with chemical potentials, counted from the elements at 0 K, of −0.74 eV for Tl, −5.69 eV for Dy and 0.00 eV for Se, in equilibrium with elemental Se and solid TlSe from the Materials Project.", "In that growth, with the Fermi level at the valence-band top, the formation energies, in the order in which the donors would pin it, are 2.19 eV for Dy on Tl (2+), 3.86 eV for interstitial Tl (3+), 1.42 eV for Se on Dy (+), 4.31 eV for interstitial Dy (3+), 4.45 eV for Tl on Se (3+), 3.16 eV for the Se vacancy (2+), 3.70 eV for interstitial Tl (2+, spin 1/2), 2.03 eV for interstitial Tl (+), 10.26 eV for Dy on Se (5+), 2.11 eV for Se on Tl (+), 8.67 eV for Dy on Se (4+, spin 1/2), 4.47 eV for Tl on Se (2+, spin 1/2), 4.81 eV for interstitial Dy (2+, spin 1/2), 8.83 eV for Dy on Se (3+), 3.53 eV for Dy on Tl (+, spin 1/2), 3.64 eV for the Se vacancy (+, spin 1/2), 9.45 eV for Dy on Se (2+, spin 1/2), 4.76 eV for Tl on Se (+, spin 1) and 10.63 eV for Dy on Se (+, spin 1). Where a defect costs more at a greater charge, by these energies it never takes that charge with the Fermi level in the gap. For a lower form of Dy on Se (2+, spin 1/2) there is only a rough estimate from PBEsol, by which it would pin the Fermi level later. Dy on Tl (2+) has 6 Se at 2.99 Å, where Tl had 6 Se at 3.29 Å.", "n-type limit: 0.64 eV, counted from the conduction-band bottom into the gap. With the Fermi level there, the Tl vacancy (−) costs nothing. This is in the growth that favours n-type doping most, with chemical potentials, counted from the elements at 0 K, of 0.00 eV for Tl, −2.70 eV for Dy and −1.87 eV for Se, in equilibrium with elemental Tl and solid Dy₂Se₃ from the Materials Project.", "In that growth, with the Fermi level at the conduction-band bottom, the formation energies, in the order in which the acceptors would pin it, are −0.64 eV for the Tl vacancy (−), −0.89 eV for the Dy vacancy (3−), −0.48 eV for Tl on Dy (2−), 1.00 eV for Se on Dy (5−), 0.74 eV for Tl on Se (3−), 1.40 eV for Se on Dy (4−, spin 1/2), 1.63 eV for Se on Dy (3−), 1.20 eV for Tl on Se (2−, spin 1/2), 1.61 eV for interstitial Se (2−), 1.14 eV for Tl on Dy (−, spin 1/2), 2.69 eV for the Se vacancy (2−), 3.24 eV for Se on Dy (2−, spin 1/2), 7.04 eV for Dy on Se (4−, spin 1/2), 1.86 eV for Tl on Se (−, spin 1), 6.39 eV for Dy on Se (3−), 2.51 eV for the Se vacancy (−, spin 1/2), 2.70 eV for interstitial Se (−, spin 1/2), 6.58 eV for Dy on Se (2−, spin 3/2), 4.75 eV for Se on Dy (−) and 6.64 eV for Dy on Se (−, spin 1). Where a defect costs more at a greater charge, by these energies it never takes that charge with the Fermi level in the gap. Around the Tl vacancy (−), its 6 nearest Se (at first 3.29 Å away) move about 0.05 Å outwards.", "Se on Dy (3+), Se on Dy (2+), Se on Tl (3+) and Se on Tl (2+) are left out, since each doesn't hold that charge here, and takes electrons from the valence band or from distant atoms. Whether a defect holds a charge was tested only in PBEsol or r²SCAN, so a state that is left out might be held with the Fermi level between r²SCAN's band edge and HSE06's. The p-type limit lies beyond r²SCAN's own band edge, so such a state could pin the Fermi level sooner. A hole or an electron in a wide orbital that is made of a band's own states is taken to move with that band's edge from r²SCAN to HSE06. The formation energies above include that change, which is 0.16 eV for Dy on Tl (+, spin 1/2), 0.32 eV for the Se vacancy (2−), 0.16 eV for the Se vacancy (−, spin 1/2), 0.16 eV for Dy on Se (2−, spin 3/2) and 0.64 eV for Dy on Se (4−, spin 1/2). Far inside a band, a charge state that wasn't calculated can form first. So may one that the defect doesn't hold at the band's edge. Such a limit can therefore be too hopeful, by up to about 1 eV."]}, "run_times": {"this_property": ["Our DFT code, r²SCAN single point, 2 runs (4 atoms): 5 s (100 k-points) and 6 s (392 k-points) on 4 vCPUs (AMD EPYC).", "Our DFT code, r²SCAN single point with band energies, 4 runs (4 atoms): from 5 s (100 k-points, bands at 26 k-points) to 7 s (196 k-points, bands at 4 k-points) on 4 vCPUs, summing to 23 s.", "Our DFT code, HSE06 single point with band energies (4 atoms, 196 k-points, bands at 3 k-points): 51 s on 16 vCPUs (Intel Xeon).", "Our DFT code, r²SCAN DFPT Γ-point phonons, permittivity and Born charges with their ground state (4 atoms, 196 k-points, 256-point k-mesh for the field's response in a reduced basis, 2,376-point k-mesh for the sum of the electric susceptibility): 2.6 min on 16 vCPUs (Intel Xeon).", "pydefect, finite-size charge corrections, 121 runs: 2 to 4 s each on 4 vCPUs, summing to 4.7 min.", "Its runs, timed or not, include those on the perfect crystal, and any on an element, but not those behind its hull of competing phases."]}}